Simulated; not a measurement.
{"formula": "LaMg2Zn2Sn2", "space_group": "R-3m", "property": "optical response and colour of a metal", "method": {"name": "r²SCAN", "program": "dft", "known_error": "In our tests on 21 metals, its reflectance near 633 nm missed the measured one by 4 percentage points in the median, but by 19 to 28 in copper, TiN and AuAl₂, and in an earlier test by 38 in VN."}, "notes": ["The spectrum is that of independent particles, without local fields or spin–orbit coupling. The free electrons' damping isn't calculated, but taken as 0.1 eV. The transitions between bands are smeared by 0.1 eV, and their lifetimes, which would smooth peaks and dips, are left out.", "A reflectance is a flat surface's at normal incidence, and the colour is that of its mirror reflection in daylight. They and ε are means over polarisations. The film is free-standing and has that mean ε, and the sunlight is AM1.5G. The sphere is far smaller than the wavelength, and a value for a range is a mean over photon energy. The dip is the lowest clear local minimum from 390 to 750 nm, and its place is only rough.", "r²SCAN misplaces the f levels of La, so the transitions from or to them are unreliable.", "The lowest plasmon is taken as the first energy at which ε₁ rises through zero with an ε₂ under 2, or under 5 if that zero is sharp. The strongest peak of energy loss can lie far higher. Over 8 eV ε₁ often grazes zero, so the plasmon can be many eV wide, and another zero could have counted. Its energy hasn't been tested against measurement."], "structure": {"cell": {"a": 4.704, "c": 25.069}, "sites": [["La", "3a", 0, 0, 0], ["Mg", "6c", 0, 0, 0.1381], ["Zn", "6c", 0, 0, 0.447], ["Sn", "6c", 0, 0, 0.2553]], "relaxed_in": "r²SCAN", "starting_structure": "a calculated one from the Alexandria database"}, "values": {"unscreened_plasma_energy_of_free_electrons_eV": 4.4, "least_unscreened_plasma_energy_over_polarisations_eV": 2.74, "polarisation_of_plasmon_and_onset": "across c", "lowest_plasmon_eV": 12.46, "interband_onset_eV": null, "reflectance_percent": {"450 nm": 64, "550 nm": 59, "633 nm": 56, "650 nm": 56}, "permittivity_at_633_nm": {"ε1": 3.8, "ε2": 27}, "dip_in_reflectance": {"wavelength_nm": 620, "reflectance_percent": 56}, "interband_ε2": {"0.5 eV": 37, "0.75 eV": 27, "1 eV": 30, "1.25 eV": 34, "1.5 eV": 27, "2 eV": 27, "3 eV": 18, "5 eV": 4.1}, "colour_CIELAB": {"L*": 81, "a*": 0, "b*": -4, "C*": 4}, "sunlight_absorbed_by_an_opaque_piece_percent": 40, "daylight_through_a_10_nm_film_percent": 15, "width_of_hyperbolic_range_eV": 0.0, "absorption_of_a_small_sphere_in_water_um2_per_um3": {"400 to 700 nm": 9.7, "700 to 1350 nm": 4.3}, "mean_interband_ε2_from_800_to_2500_nm": 30}, "ground_state": {"method": "r²SCAN", "program": "dft", "energy_above_hull_meV_per_atom": 119, "magnetic_order": "none"}, "notes_on_the_results": {"notes": ["The free electrons' plasma energy is 4.40 eV (5.0 across c and 2.7 along c). The plasmon is given for light polarised across c, where the crystal conducts best. That polarisation's ε₁ first rises through zero at 0.94 eV, but with an ε₂ of 36 that is too damped to count as a plasmon. The lowest zero that is sharp, or has little loss, is the plasmon at 12.46 eV.", "Up to 8 eV, the mean ε₂ of the transitions between bands has a local peak of 34 at 1.2 eV. For light polarised across c, the ε₂ of the transitions between bands is already over 1 at 0.3 eV, the lowest energy that is looked at, so no onset is given. A clear window, in which it stays under 1 just above the plasmon, is looked for only where the plasmon lies under 5 eV.", "At 633 nm, depending on the polarisation, it reflects 58% across c and 52% along c, a contrast of 6 points.", "The absorption of a small sphere of it in water has no strong, clear peak between 0.5 and 5 eV, but rises to 79 μm² per μm³ by 5 eV. The sphere's plasmon needs ε₁ near −3.5 and a small ε₂.", "From 2.11 eV to 2.68 eV, ε₁ is negative for one polarisation and positive for another, and that is the widest of several such stretches. But to count as hyperbolic it has to be larger in size than ε₂ in both, and no such range is 0.05 eV wide. Within that stretch it comes nearest at 2.50 eV, where ε is −5.8 + 28i across c and 5.3 + 25i along c."]}, "run_times": {"this_property": ["r²SCAN single point with independent-particle optics (7 atoms, 400 k-points, 100 bands, k·p interpolation between the k-points): 86 s on 4 vCPUs (Intel Xeon)."]}}